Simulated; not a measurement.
{"material": "amorphous La₅₀Y₂₂Hf₁₆Zr₁₂ oxide", "family": "amorphous high-κ oxides", "design": {"base": "La", "second": "Zr", "second_percent": 12, "third": "Hf", "third_percent": 16, "fourth": "Y", "fourth_percent": 22, "nitrogen": 0}, "nominal_atomic_percent": {"Hf": 6.06, "La": 18.94, "O": 62.12, "Y": 8.33, "Zr": 4.55}, "method": "The learned potential PET-MAD-S 1.6 cooled 6 melts of about 100 atoms (starting temperature 3700 to 4500 K) at 82 to 280 K/ps, with its pressure corrected to DFT's, to 45% of their starting temperature, and then to 300 K in a few ps. r²SCAN+rVV10 then relaxed each glass's atoms and volume at 0 K. Springs kept the hot anions from pairing. So fast a quench leaves more disorder than a real glass has, and the composition may really crystallise or unmix. VASP then calculated the cells in r²SCAN+rVV10 at one k-point, without spin. A cell counts as relaxed if no force is over 0.15 eV/Å. A learned potential proposes how the ions follow a strain or a field, and directions in which it slides are pinned. That can leave one cell's modulus a fifth too high. The moduli are Voigt's averages, an upper bound. Neighbours are counted within 1.32 times the cation's usual distance to its three nearest anions, and their means are over the cations. The mean bond length averages each kind of bond's median. The formation energy is from the elements' crystals and molecules, whose runs had their own cutoff and k-meshes, with no correction. The electrons' responses are plain r²SCAN's. The spectrum is of independent electrons on a finer mesh, with the empty bands raised by HSE06's shift. Tauc's line is fitted where α is 30,000 to 200,000 per cm, and no gap is given where it ends well below the cells' lowest transitions. The index is at 633 nm, from ε∞ in a finite field, with that spectrum's dispersion.", "check_against_measurements": {"summary": "Against measurements on dense films and bulk glasses of oxides and oxynitrides, this method's mean error, and its root-mean-square error in a change, were: density 1% low and 5% (45 cases); Young's modulus 18% low and 21% (29 cases); index 1% high and 3% (34 cases); dielectric constant κ 3% low and 37% (76 cases); Tauc gap 13% low and 23% (31 cases, and 1 with no value). Over amorphous materials of all sorts, they were 1% high and 2% for 50 bond lengths, and 1% high and 13% for 53 coordination numbers. No formation energy or thermal conductivity was compared.", "properties": {"density": {"bar": "met", "least_change_taken_as_resolved": "12%"}, "Young's modulus": {"bar": "missed, with an error in a change of 21% (23% among films), against a bar of 11% and 64% for predicting no change", "least_change_taken_as_resolved": "26%"}, "refractive index": {"bar": "missed, with an error in a change of 4.1% among films, against a bar of 3.5% and 19% for predicting no change", "least_change_taken_as_resolved": "7%"}, "dielectric constant κ": {"bar": "missed, with an error in a change of 37% (45% among films), against a bar of 15% and 90% for predicting no change", "least_change_taken_as_resolved": "57%"}, "Tauc gap": {"bar": "missed, with an error in a change of 23%, against a bar of 9% and 39% for predicting no change", "least_change_taken_as_resolved": "26%"}, "mean bond length": {"bar": "missed, with an error in a change of 2.7% among films, against a bar of 2% and 22% for predicting no change", "least_change_taken_as_resolved": "4%"}, "mean coordination number": {"bar": "missed, with an error in a change of 13% (15% among films), against a bar of 10% and 69% for predicting no change", "least_change_taken_as_resolved": "17%"}}}, "known_limit": "In the comparison with measurements, five of nine films with much La or Zr had a calculated κ of 1.6 to 1.8 times the measured one, though two of LaLuO₃ had a third too little. So a rise in κ that comes from adding either may not be real.", "density_g_per_cm3": {"mean": 6.411, "standard_error": 0.049, "cells": 6}, "youngs_modulus_gpa": {"mean": 102.103, "standard_error": 3.622, "cells": 5}, "refractive_index": {"mean": 2.071, "standard_error": 0.01, "cells": 4}, "static_dielectric_constant": {"mean": 23.098, "standard_error": 0.757, "cells": 4}, "tauc_gap_ev": {"mean": 5.255, "standard_error": 0.048, "cells": 4}, "mean_coordination": {"mean": 6.454, "standard_error": 0.077, "cells": 6}, "mean_bond_length_angstrom": {"mean": 2.339, "standard_error": 0.007, "cells": 6}, "formation_energy_ev_per_atom": {"mean": -3.744, "standard_error": 0.007, "cells": 6}, "reuss_lower_bound_on_youngs_modulus_gpa": 95.429, "neighbours": {"Hf": {"O": {"number": 5.833, "median_distance_angstrom": 2.076}}, "La": {"O": {"number": 6.895, "median_distance_angstrom": 2.478}}, "O": {"Hf": {"number": 0.565, "median_distance_angstrom": 2.076}, "La": {"number": 2.113, "median_distance_angstrom": 2.478}, "Y": {"number": 0.825, "median_distance_angstrom": 2.283}, "Zr": {"number": 0.435, "median_distance_angstrom": 2.109}}, "Y": {"O": {"number": 6.14, "median_distance_angstrom": 2.283}}, "Zr": {"O": {"number": 6.0, "median_distance_angstrom": 2.109}}}, "spectrum": {"note": "Near and below the gap it includes the defect states that so fast a quench leaves.", "photon_energy_ev": [4.3, 4.8, 5.3, 5.8, 6.3, 6.8, 7.3, 7.8, 8.3], "epsilon_2": [0.0, 0.0, 0.056, 0.468, 1.613, 3.387, 4.773, 4.959, 4.805]}, "notes_on_the_results": {"remarks": ["1 of the 6 melts showed Bragg peaks at first, and ended amorphous only when cooled again, faster.", "Cell 5 gave no elastic constants. They came out unstable, which this method's noise can cause.", "HSE06's highest filled and lowest empty levels at Γ, which may be a defect's, lie 5.05, 5.19, 5.01, 5.25 eV apart in the cells. It puts the six levels on each side of the gap 1.11 eV further apart, on average, than r²SCAN does.", "Tauc's line is fitted to the cells' mean r²SCAN spectrum of independent electrons, raised by that much, where α is 30,000 to 200,000 cm⁻¹. α first reaches 10,000 cm⁻¹ at 5.40 eV and 100,000 cm⁻¹ at 6.05 eV.", "The cells' own indices are 2.054, 2.099, 2.064, 2.066, and those cells' mean density is 6.437 g/cm³."]}, "run_times": ["melt and quench on the learned potential PET-MAD-S 1.6 (with VASP's single points, to correct its pressure), 6 runs (98 to 103 atoms): 5,272 to 13,126 s each on 4 vCPUs (AMD EPYC, Intel Xeon).", "r²SCAN+rVV10 relaxation in VASP, 6 runs (98 to 103 atoms): 504 to 3,157 s each on 16 vCPUs (AMD EPYC, Intel Xeon).", "r²SCAN response to a field in VASP, 4 runs (98 to 103 atoms): 2,719 to 5,197 s each on 16 vCPUs (AMD EPYC, Intel Xeon).", "r²SCAN+rVV10 force constants in VASP, 4 runs (98 to 103 atoms): 969 to 1,929 s each on 16 vCPUs (AMD EPYC, Intel Xeon).", "r²SCAN+rVV10 elastic constants in VASP, 5 runs (98 to 103 atoms): 1,439 to 4,863 s each on 16 vCPUs (AMD EPYC, Intel Xeon).", "HSE06 levels in VASP, 4 runs (98 to 103 atoms): 563 to 809 s each on 16 vCPUs (AMD EPYC, Intel Xeon).", "r²SCAN optical spectrum in VASP, 4 runs (98 to 103 atoms): 1,358 to 2,195 s each on 16 vCPUs (AMD EPYC, Intel Xeon).", "r²SCAN+rVV10 elastic constants in VASP, with no result: 4,429 s on 16 vCPUs (AMD EPYC)."]}